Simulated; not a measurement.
{"formula": "Na2AsS3", "space_group": "C2/m", "property": "effective masses", "method": {"name": "r²SCAN without spin–orbit coupling or phonons, as the bare bands' conductivity masses, averaged over each edge's carriers at 300 K", "program": "The DFT code and BoltzTraP2 26.3.1", "known_error": "In our tests against HSE06 with spin–orbit coupling, r²SCAN's mean masses were 8% off for the electrons of 12 semiconductors and 13% off for the holes of nine, which were mostly too light."}, "notes": ["A carrier's mass is the harmonic mean over directions.", "The distance to the next band is the least at one k-point, among the states within 0.1 eV of the edge.", "Coordinates of k are in the reciprocal axes of the conventional cell.", "The remaining notes are on the crystal's structure and ground state.", "The gap in r²SCAN is typically 20 to 30% too narrow, by our tests."], "structure": {"cell": {"a": 6.803, "b": 11.418, "c": 7.703, "beta": 106.31}, "sites": [["Na", "4g", 0, 0.1625, 0], ["Na", "4h", 0, 0.3146, 0.5], ["As", "4i", 0.4427, 0, 0.8321], ["S", "4i", 0.2834, 0, 0.2562], ["S", "8j", 0.2307, 0.3409, 0.2369]], "relaxed_in": "r²SCAN", "starting_structure": "a calculated one, made by putting other elements into a structure from the Materials Project or the Crystallography Open Database and relaxing it with the learned potential PET-OMat"}, "values": {"electron_mass_mₑ": 0.99, "electron_masses_by_direction_mₑ": {"along b": 0.67, "at 13° from [101]": 0.84, "at 6° from [10−1]": 2.9}, "electron_density_of_states_mass_mₑ": 1.1, "effective_density_of_conduction_states_at_300_K_per_cm3": 3e+19, "conduction_bottom_at": "zone-boundary point k = (0, 0, 0.5)", "distance_to_the_next_conduction_band_eV": 0.81, "hole_mass_mₑ": 1.8, "hole_masses_by_direction_mₑ": {"along b": 0.82, "at 16° from [101]": 3.6, "at 9° from [10−1]": 7.1}, "hole_density_of_states_mass_mₑ": 3.2, "effective_density_of_valence_states_at_300_K_per_cm3": 1.4e+20, "valence_top_at": "zone-boundary point k = (0, 1, 0)", "distance_to_the_next_valence_band_eV": 0.11}, "ground_state": {"method": "r²SCAN", "program": "dft", "energy_above_hull_meV_per_atom": 11, "magnetic_order": "none"}, "run_times": {"this_property": ["r²SCAN single point with band energies, 5 runs (12 atoms, 32 k-points): from 7 s (bands at 63 k-points) to 16 s (bands at 320 k-points) on 16 vCPUs (Intel Xeon), summing to 61 s.", "BoltzTraP2, band interpolation and Boltzmann transport (12 atoms, 5 bands, 571 irreducible k-points): 4 s on 4 vCPUs (AMD EPYC).", "Together these used 17 vCPU-minutes."]}}